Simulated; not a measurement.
{"formula": "Sc3Ni2Al", "space_group": "P4/mmm", "property": "electric field gradients and quadrupole couplings", "method": {"name": "r²SCAN", "program": "dft", "known_error": "In our tests on 74 crystals, 83 quadrupole couplings of various elements lay typically 10% from the measured ones, and within 25% four times in five, though small ones can be far off."}, "notes": ["The gradients are for atoms at rest. Vzz is the tensor's principal value of largest size. A coupling is the size of eQVzz/h, for the isotope's tabulated quadrupole moment Q (Stone, IAEA, INDC(NDS)-0833, 2021). A site's number counts its element's sites in the structure's order."], "caution": "Some of these results are doubtful; see the notes after them.", "values": {"sites": {"Sc1": {"Vzz_1e21_V_per_m2": -0.48, "asymmetry": 0.0, "isotope": "45Sc", "quadrupole_coupling_size_MHz": 2.57, "highest_NQR_line_MHz": 0.55}, "Sc2": {"Vzz_1e21_V_per_m2": 0.59, "asymmetry": 0.0, "isotope": "45Sc", "quadrupole_coupling_size_MHz": 3.12, "highest_NQR_line_MHz": 0.668}, "Ni": {"Vzz_1e21_V_per_m2": null}, "Al": {"Vzz_1e21_V_per_m2": -1.07, "asymmetry": 0.0, "Vzz_axis": "along c", "isotope": "27Al", "quadrupole_coupling_size_MHz": 3.8, "highest_NQR_line_MHz": 1.14}}}, "structure": {"cell": {"a": 3.181, "c": 10.017}, "sites": [["Sc", "1a", 0, 0, 0], ["Sc", "2g", 0, 0, 0.3087], ["Ni", "2h", 0.5, 0.5, 0.1601], ["Al", "1d", 0.5, 0.5, 0.5]], "relaxed_in": "r²SCAN", "starting_structure": "a calculated one from the Alexandria database"}, "ground_state": {"method": "r²SCAN", "program": "dft", "energy_above_hull_meV_per_atom": 36, "magnetic_order": "none"}, "notes_on_the_results": {"notes": ["In 10²¹ V/m², Vzz comes out as +0.12 (asymmetry 0.00) at Ni. That isn't given as a value, since it changes much with the k-points.", "By Löwdin's projections, Al's p orbital along the axis of Vzz holds 1.01 electrons, and the two across it 0.83 each on average. These counts move charge from anions to cations, so they compare only between sites with like neighbours, and to about 0.03 electron. In our tests an imbalance of under 0.2 electron followed the gradient poorly.", "At Sc1 and Sc2, a coarser mesh of k-points may change the gradient by up to a quarter, or by 0.04 × 10²¹ V/m² where it is small.", "The remaining notes are on the crystal's structure and ground state.", "Another structure of this formula, one built by analogy with a form of Mg₃Ni₂Ga, in space group Fd-3m, lies 32 meV per atom below the crystal."]}, "run_times": {"this_property": ["r²SCAN single point with electric field gradients (6 atoms, 3,888 k-points): 14 s on 16 vCPUs (Intel Xeon).", "r²SCAN single point with electric field gradients (6 atoms, 1,800 k-points): 22 s on 4 vCPUs (Intel Xeon).", "r²SCAN single point (6 atoms, 864 k-points): 13 s on 4 vCPUs (AMD EPYC).", "Together these used 6.1 vCPU-minutes."]}}